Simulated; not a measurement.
{"formula": "CdS", "space_group": "R3m", "property": "lattice thermal conductivity", "of": {"temperature_K": 300}, "method": {"name": "the phonons' Boltzmann equation with three-phonon, four-phonon and isotope scattering, and wave-like tunnelling between branches, on forces from r²SCAN+rVV10", "program": "The DFT code, phono3py 4.13 and FourPhonon 1.3, with our own scripts for the force constants", "known_error": "In our test of r²SCAN near 300 K on 44 crystals that are bonded in three dimensions, it lay typically 13% above single crystals' measured values and 50% above polycrystals', and one in ten was off by a factor of 2."}, "notes": ["The conductivity is a mean over directions, for the perfect lattice as it is at 0 K, whether or not that survives to this temperature.", "The force constants were fitted to the forces in 170 randomly displaced supercells, with Born charges found by perturbation theory with r²SCAN.", "The strongest bonds set the cubic forces' share, which says little of a loosely held atom.", "The carriers' medians are weighted by the heat that each mode carries, and that of the free path needn't be the product of the other two. These medians follow whichever modes still carry the heat, so more scattering can raise them.", "Branches are counted from the lowest at each wavevector.", "The phonons' mesh has 1,521 wavevectors, and a listed mode's share of the heat is that of all its equivalent wavevectors together. The modes nearest Γ also stand for the longer waves that the mesh misses, so their shares, and those of the lowest frequencies, depend on the mesh. The four-phonon rates are sampled at random, so the lifetime and share of a mode that is scattered mostly that way can be far off.", "Tunnelling between branches is in the conductivity, and is left out of the shares of the heat and of the medians.", "The grains' walls are taken to scatter every phonon. The values by axis within one grain include tunnelling.", "An element's sites are numbered in the order in which the structure lists them.", "Wavevectors q are in the reciprocal axes of the conventional cell.", "The remaining notes are on the crystal's structure and ground state.", "The gap in r²SCAN+rVV10 is typically 20 to 30% too narrow, by our tests."], "structure": {"cell": {"a": 4.14, "c": 40.48}, "sites": [["Cd", "3a", 0, 0, 0], ["Cd", "3a", 0, 0, 0.1667], ["Cd", "3a", 0, 0, 0.4167], ["Cd", "3a", 0, 0, 0.5833], ["S", "3a", 0, 0, 0.0626], ["S", "3a", 0, 0, 0.2293], ["S", "3a", 0, 0, 0.4794], ["S", "3a", 0, 0, 0.646]], "relaxed_in": "r²SCAN+rVV10", "starting_structure": "a calculated one from the Alexandria database"}, "values": {"conductivity_W_per_m_K": 9.2, "conductivity_by_axis_W_per_m_K": {"a": 9.3, "b": 9.3, "c": 9.0}, "isotopically_pure_conductivity_W_per_m_K": 9.6, "conductivity_in_100_nm_grains_W_per_m_K": 4.7, "conductivity_by_axis_within_one_100_nm_grain_W_per_m_K": {"a": 5.0, "b": 5.0, "c": 4.3}, "frequency_below_which_heat_is_carried_in_100_nm_grains_cm-1": {"50%": 50, "90%": 113}, "percent_of_heat_by_the_lowest_three_branches_in_100_nm_grains": 37, "lattice_thermal_diffusivity_mm2_per_s": 6.0, "isochoric_heat_capacity_MJ_per_m3_K": 1.53, "heat_carriers": {"median_free_path_nm": 100, "median_speed_km_per_s": 1.8, "median_lifetime_ps": 52, "percent_of_heat_capacity_that_carries_half_the_heat": 1.7}, "frequency_below_which_heat_is_carried_cm-1": {"50%": 36, "90%": 75}, "percent_of_heat_by_frequency_cm-1": {"0 to 20": 16, "20 to 40": 39, "40 to 60": 25, "60 to 80": 12, "80 to 100": 2, "100 to 120": 2, "over 120": 4}, "percent_of_heat_by_branch": {"1": 15, "2": 20, "3": 17, "4": 11, "5": 3, "6": 4, "7 to 24": 30}, "modes_that_carry_the_most_heat": [{"branch": 3, "at": "q = (1/13, 0, 0)", "equivalent_wavevectors": 6, "frequency_cm-1": 31, "speed_km_per_s": 4.2, "lifetime_ps": 110, "percent_of_heat": 3.7}, {"branch": 4, "at": "q = (1/13, 0, 1/3)", "equivalent_wavevectors": 6, "frequency_cm-1": 31, "speed_km_per_s": 4.0, "lifetime_ps": 110, "percent_of_heat": 3.0}, {"branch": 3, "at": "q = (0, 0, 1/3)", "equivalent_wavevectors": 2, "frequency_cm-1": 12, "speed_km_per_s": 4.5, "lifetime_ps": 720, "percent_of_heat": 3.0}, {"branch": 3, "at": "q = (0, 1/13, 1/3)", "equivalent_wavevectors": 6, "frequency_cm-1": 34, "speed_km_per_s": 4.2, "lifetime_ps": 83, "percent_of_heat": 2.6}, {"branch": 2, "at": "q = (1/13, 0, 0)", "equivalent_wavevectors": 6, "frequency_cm-1": 13, "speed_km_per_s": 1.7, "lifetime_ps": 240, "percent_of_heat": 1.4}, {"branch": 4, "at": "q = (1/13, 0, 2/3)", "equivalent_wavevectors": 6, "frequency_cm-1": 36, "speed_km_per_s": 3.7, "lifetime_ps": 76, "percent_of_heat": 1.4}, {"branch": 2, "at": "q = (1/13, 0, 1/3)", "equivalent_wavevectors": 6, "frequency_cm-1": 15, "speed_km_per_s": 1.8, "lifetime_ps": 230, "percent_of_heat": 1.3}, {"branch": 3, "at": "q = (0, 0, 2/3)", "equivalent_wavevectors": 2, "frequency_cm-1": 25, "speed_km_per_s": 4.5, "lifetime_ps": 270, "percent_of_heat": 1.3}], "heat_capacity_weighted_anharmonic_linewidth_percent_of_frequency": 0.91, "cubic_forces_at_classical_thermal_displacements_percent_of_harmonic": 24, "four_phonon_percent_of_heat_carrying_phonons_scattering": 37, "tunnelling_percent_of_conductivity": 1}, "measured": ["Measured on CdS (P63mc): thermal conductivity 20 W/(m K) (300 K, approximate).", "Measured on CdS (greenockite, P63mc): thermal conductivity 14 W/(m K) (in the basal plane).", "Measured on CdS (phase not stated): thermal conductivity 20 W/(m K) (along c, 300 K, impurities at least 1e16 cm-3).", "Measured on CdS (phase not stated): thermal conductivity 0.16 W/(cm K), or 16 W/(m K) (300 K, lattice part).", "Measured on CdS (wurtzite, P63mc): thermal conductivity 0.2 W/(cm K) (along c).", "Measured on CdS (P63mc): thermal conductivity 0.2 W/(cm K) (300 K).", "Measured on CdS (P63mc): thermal conductivity 20 W/(m K) (along c, 300 K)."], "ground_state": {"method": "r²SCAN+rVV10", "program": "dft", "energy_above_hull_meV_per_atom": 0, "magnetic_order": "none"}, "notes_on_the_results": {"notes": ["The conductivity would be 86% higher without four-phonon scattering, and 2% lower in the relaxation-time approximation. The rise without four-phonon scattering is more than those collisions' share suggests, partly since it rests on modes with little other scattering, which are sampled coarsely.", "Our own correction for the longest sound waves, which phono3py's mesh samples poorly, gives 6% of the conductivity.", "By the fitted force constants, the lowest optical mode at Γ is 32 cm⁻¹, moving the atoms mostly perpendicular to c, with 81% of its kinetic energy on Cd (34% on Cd1 and 26% on Cd2) and 19% on S; and the lowest mode of the waves that double the cell, at q = (0, 0, 3/2), is 19 cm⁻¹, moving the atoms mostly perpendicular to c, with 79% of its kinetic energy on Cd (36% on Cd3 and 31% on Cd1) and 21% on S. Under 40 cm⁻¹ the fit can be off by tens of cm⁻¹, and can hide a weak instability. A mode can be low because its atoms are heavy, so these shares needn't show which atom is held most loosely.", "A separate calculation of its harmonic spectrum, by frozen waves, found no imaginary mode at its own wavevectors."]}, "run_times": {"this_property": ["Drawing of randomly displaced supercells: 1 s on 4 vCPUs (AMD EPYC).", "r²SCAN+rVV10 single point, 162 runs: from 7 s (24 atoms, 16 k-points) to 26 s (40 atoms, 24 k-points) on 16 vCPUs (AMD EPYC), summing to 30 min.", "r²SCAN+rVV10 single point, 12 runs (40 atoms, 4 k-points): 21 to 26 s each on 4 vCPUs (AMD EPYC), summing to 4.9 min.", "r²SCAN DFPT permittivity and Born charges with their ground state (8 atoms, 100 k-points, 200-point k-mesh for the density and further k-points of its own for the field's response): 27 s on 16 vCPUs (AMD EPYC).", "phono3py and FourPhonon, phonon Boltzmann transport with three-phonon scattering and randomly sampled four-phonon processes, after a fit of force constants to given forces (8 atoms, 1,521 three-phonon q-points): 2.6 min on 16 vCPUs (AMD EPYC).", "Together these used 9.3 vCPU-hours."]}}